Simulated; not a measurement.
{"formula": "Rb2(O2)F2", "space_group": "P2_1/c", "property": "band gap", "method": {"name": "HSE06, without phonons or spin–orbit coupling", "program": "dft", "known_error": "We have no test on such magnets, and in our tests on 44 magnetic insulators of 3d metals HSE06 missed the measured gap by 0.7 eV on average."}, "notes": ["The least direct gap is taken within one spin.", "HSE06's band edges were sought on its k-mesh, at points where the ground state's bands lie at or near their edges, and where its own levels pointed to a narrower gap. So a place that symmetry doesn't fix is usually taken from those bands, and is only rough.", "Coordinates of k are in the reciprocal axes of the conventional cell.", "The remaining notes are on the crystal's structure and ground state.", "r²SCAN can choose the wrong magnetic order, or give one to a crystal that really has none."], "caution": "The crystal's structure or ground state is in some doubt; see the notes after the results.", "values": {"band_gap_eV": 3.57, "gap_type": "indirect", "valence_top_at": "zone-boundary point k = (0, 0.5, 0)", "conduction_bottom_at": "Γ", "least_direct_gap_eV": 3.61, "least_direct_gap_at": "near k = (0.44, 0.44, −0.08)", "sizes_of_the_largest_moments_within_atomic_spheres_μB": {"O": 0.56}}, "structure": {"cell": {"a": 8.986, "b": 3.889, "c": 7.868, "beta": 103.94}, "sites": [["Rb", "4e", 0.1633, 0.2496, 0.1699], ["O", "4e", 0.5, 0.5374, 0.4258], ["F", "4e", 0.1534, 0.7494, 0.9173]], "relaxed_in": "r²SCAN", "starting_structure": "a calculated one from the Alexandria database"}, "ground_state": {"method": "r²SCAN", "program": "dft", "energy_above_hull_meV_per_atom": 49, "band_gap_eV": 1.85, "magnetic_order": "ferromagnetic", "kind_of_order_is_decided_in_this_method": false}, "notes_on_the_results": {"notes": ["Both edges belong to the minority spin.", "The remaining notes are on the crystal's structure and ground state.", "The magnetic order is undecided, since the lowest states are too close to rank with confidence."]}, "run_times": {"this_property": ["HSE06 single point with band energies (12 atoms, 30 k-points, bands at 8 k-points, spin-polarised): 39 s on 16 vCPUs (Intel Xeon)."]}}